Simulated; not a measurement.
{"material": "TaV₂ on 6H-SiC(0001)", "family": "contacts to silicon carbide", "design": {"semiconductor": "6H-SiC", "face": "(0001)", "contact": "TaV2"}, "name": "TaV₂ on 6H-SiC(0001)", "semiconductor": "6H-SiC", "semiconductor_face": "(0001)", "contact": "TaV2", "contact_structure": "relaxed from COD 1527465", "contact_space_group": "Fd-3m", "spin": "none, so any magnetic order is left out", "terminating_element": null, "segregated_element": null, "method": "Periodic cells of alternating semiconductor and contact, each with two interfaces and its own orientation of the contact, which takes the strain. The learned potential PET-MAD chose each cell's endings and arrangement. Our DFT code then relaxed all but the semiconductor's middle in r²SCAN (PAW, 480 eV). A barrier joins r²SCAN's Fermi level to the bulk's HSE06 band edges through the electrostatic potential in that middle, with spin–orbit coupling in the valence edge. It is the named face's, and the interface energy is the mean of that face's and the opposite one's. The interface energy is against the bulk semiconductor and the strained contact, whose strain energy is the learned potential's, at the chemical potentials given, which are in the middle of any range that is left free, and against the pure element for any added atoms. That with no reservoir has each cell at the potentials that favour it least, of those that the two crystals allow. A relaxation has settled once its forces are under 0.12 eV/Å and the next step promises under 0.03 eV, or once they are under 0.35 eV/Å and two steps have gained under 0.03 eV.", "check_against_measurements": {"summary": "This method failed its comparison with measurements on such contacts. Against 8 published barriers of cleanly laid or reacted contacts on bare 6H-SiC, it was 0.39 eV off (root mean square), and 0.18 eV too high on average. Seven more, on oxygen-covered 3C-SiC, were 0.71 eV too low. Over all 15, the difference between two contacts was 0.51 eV off, which is worse than the 0.41 eV of predicting none, and had the right sign in only 12 of 23 pairs that differ by 0.2 eV or more. Most compounds, and interface energies, are unchecked. The calculated gaps are 0.11 to 0.14 eV under the measured ones in Hara's thesis (Kyoto University). So these values are this method's, and aren't known to be a real contact's.", "properties": {}}, "notes": ["with one cell, the barrier is that of the arrangement found, and another search could give a different one", "on this polar face the barrier is rough, as the potential's slope in the semiconductor's middle is followed in a straight line to the face", "every interface is clean and at 0 K; the search lets the outer 3 to 4 Å of each crystal mix, which for a reactive metal can take up most or all of the contact, as that may be only 11 Å thick", "the search is short and can miss the lowest arrangement, and the barriers have no image lowering or band bending", "the k-mesh is shifted to leave out the zone's centre, so states at a band's very edge aren't sampled; a negative barrier means that the Fermi level lies in the band, and its size is rough", "VASP supplied the band edges' small steps from the k-mesh to the true extrema, and the spin–orbit shift", "the search could add or remove outer atoms, so the element that meets the contact needn't be the one that usually ends this face"], "electron_barrier_eV": 1.14, "hole_barrier_eV": 1.77, "hse06_band_gap_eV": 2.91, "interface_energy_J_per_m2": 0.37, "interface_energy_with_no_reservoir_J_per_m2": 0.66, "values_are": "means over the cells", "cells_without_a_result": 0, "barrier_standard_error_eV": 0.27, "barrier_standard_error_is": "from the 0.27 eV by which such a contact's cells usually scatter", "chemical_potentials_against_the_elements_eV": {"Si": -0.36, "C": -0.36, "Ta": -0.18, "V": -0.09}, "cells": [{"contact_face": "(111)", "contact_strains_percent": [6.1, 6.1], "area_angstrom2": 24.6, "formula": "C24Si26Ta7V12", "electron_barrier_eV": 1.14, "hole_barrier_eV": 1.77, "interface_energy_J_per_m2": 0.37, "rough_electron_barrier_at_the_opposite_face_eV": 1.54, "k_mesh": [6, 6, 1], "largest_force_eV_per_angstrom": 0.1, "relaxation_settled": true, "thickest_mixed_layer_angstrom": 0.0, "contact_atoms": 19, "contact_atoms_over_3.6_angstrom_from_the_semiconductors": 12, "structure_from_the_learned_potential": {"lattice_angstrom": [[0.0, 5.329, 0.0], [-4.615, -2.664, 0.0], [0.001, -1.774, 33.681]], "species": ["Ta", "V", "V", "V", "Ta", "Si", "Si", "C", "C", "C", "Si", "Si", "Si", "C", "C", "C", "Si", "Si", "Si", "C", "C", "C", "Si", "Si", "Si", "C", "C", "C", "Si", "Si", "Si", "C", "C", "C", "Si", "Si", "Si", "C", "C", "C", "Si", "Si", "Si", "C", "C", "C", "Si", "Si", "Si", "C", "C", "C", "Si", "Si", "Si", "Ta", "V", "Ta", "V", "V", "V", "Ta", "V", "Ta", "V", "V", "V", "Ta", "V"], "cartesian_positions_angstrom": [[-3.077, 1.774, -13.034], [-0.78, 0.432, -11.594], [-3.068, -0.893, -11.59], [-0.774, 3.117, -11.593], [-3.076, 1.771, -10.191], [-4.624, -0.893, -9.693], [-1.541, -0.889, -9.682], [-3.078, 1.776, -7.944], [-0.001, 1.776, -7.822], [-1.539, -0.889, -7.814], [-1.564, 2.648, -7.244], [-4.59, 2.65, -7.244], [-3.079, 0.029, -7.246], [-3.079, 0.006, -5.348], [0.005, -0.004, -5.346], [-1.545, 2.661, -5.347], [-0.001, 1.776, -4.723], [-1.54, 4.441, -4.724], [-3.077, 1.776, -4.715], [0.0, 1.776, -2.831], [-1.538, 4.441, -2.831], [-3.077, 1.776, -2.831], [-1.538, 0.888, -2.204], [-3.077, -1.776, -2.204], [0.0, 3.553, -2.204], [-1.538, 0.888, -0.317], [-3.077, -1.776, -0.317], [0.0, 3.553, -0.317], [-3.077, 0.0, 0.314], [0.0, 0.0, 0.314], [-1.538, 2.664, 0.314], [-3.077, 0.0, 2.206], [0.0, 0.0, 2.206], [-1.538, 2.664, 2.206], [-1.538, 0.888, 2.831], [-3.077, -1.776, 2.831], [0.0, 3.553, 2.831], [-1.536, 0.888, 4.724], [-3.078, -1.777, 4.724], [-0.001, 3.556, 4.724], [0.001, 1.782, 5.345], [-1.543, 4.44, 5.346], [-3.073, 1.773, 5.345], [-4.614, -0.878, 7.243], [-1.546, 4.439, 7.244], [-3.07, 1.772, 7.243], [-4.615, 2.666, 7.825], [-1.539, 2.666, 7.873], [-3.077, 0.002, 7.891], [-4.617, 2.666, 9.692], [-1.541, 2.666, 9.783], [-3.079, 0.002, 9.804], [-0.027, 1.721, 10.394], [-1.478, 4.448, 10.395], [-3.116, 1.828, 10.395], [-3.076, 0.003, 12.267], [-1.536, 2.666, 12.278], [-4.611, 2.67, 12.854], [-0.018, 2.677, 14.403], [-2.287, 1.348, 14.403], [-2.302, 3.975, 14.402], [0.004, 5.33, 15.797], [-3.076, 0.002, 16.302], [-1.537, 2.666, 16.764], [-3.847, -1.332, 18.245], [-3.847, 1.334, 18.246], [-1.535, 0.002, 18.25], [-1.536, 2.666, 19.688], [0.0, 5.327, 20.169]]}, "structure_relaxed_in_r2scan": {"lattice_angstrom": [[0.0, 5.329, 0.0], [-4.615, -2.664, 0.0], [0.001, -1.773, 33.676]], "species": ["Ta", "V", "V", "V", "Ta", "Si", "Si", "C", "C", "C", "Si", "Si", "Si", "C", "C", "C", "Si", "Si", "Si", "C", "C", "C", "Si", "Si", "Si", "C", "C", "C", "Si", "Si", "Si", "C", "C", "C", "Si", "Si", "Si", "C", "C", "C", "Si", "Si", "Si", "C", "C", "C", "Si", "Si", "Si", "C", "C", "C", "Si", "Si", "Si", "Ta", "V", "Ta", "V", "V", "V", "Ta", "V", "Ta", "V", "V", "V", "Ta", "V"], "cartesian_positions_angstrom": [[-3.073, 1.784, -13.005], [-0.782, 0.425, -11.567], [-3.054, -0.884, -11.566], [-0.776, 3.131, -11.567], [-3.076, 1.777, -10.205], [-4.616, -0.89, -9.683], [-1.537, -0.888, -9.664], [-3.076, 1.776, -7.95], [0.0, 1.776, -7.825], [-1.538, -0.888, -7.814], [-1.559, 2.651, -7.243], [-4.592, 2.653, -7.243], [-3.078, 0.025, -7.243], [-3.078, 0.008, -5.344], [0.007, -0.003, -5.344], [-1.545, 2.66, -5.344], [-0.0, 1.776, -4.723], [-1.538, 4.441, -4.724], [-3.077, 1.776, -4.713], [0.0, 1.776, -2.831], [-1.538, 4.441, -2.831], [-3.077, 1.776, -2.831], [-1.538, 0.888, -2.204], [-3.077, -1.776, -2.204], [0.0, 3.553, -2.204], [-1.538, 0.888, -0.317], [-3.077, -1.776, -0.317], [0.0, 3.553, -0.317], [-3.077, 0.0, 0.314], [0.0, 0.0, 0.314], [-1.538, 2.664, 0.314], [-3.077, 0.0, 2.206], [0.0, 0.0, 2.206], [-1.538, 2.664, 2.206], [-1.538, 0.888, 2.831], [-3.077, -1.776, 2.831], [0.0, 3.553, 2.831], [-1.536, 0.888, 4.721], [-3.078, -1.777, 4.721], [-0.001, 3.556, 4.721], [0.001, 1.782, 5.345], [-1.543, 4.44, 5.345], [-3.073, 1.774, 5.345], [-4.614, -0.879, 7.237], [-1.547, 4.439, 7.238], [-3.071, 1.772, 7.237], [-4.616, 2.666, 7.827], [-1.539, 2.666, 7.874], [-3.077, 0.001, 7.891], [-4.616, 2.666, 9.686], [-1.539, 2.667, 9.779], [-3.078, 0.002, 9.8], [-0.027, 1.718, 10.408], [-1.473, 4.45, 10.408], [-3.116, 1.832, 10.409], [-3.077, 0.002, 12.275], [-1.54, 2.665, 12.292], [-4.614, 2.666, 12.932], [-0.032, 2.668, 14.426], [-2.289, 1.358, 14.421], [-2.296, 3.968, 14.425], [-0.001, 5.328, 15.834], [-3.079, 0.001, 16.33], [-1.537, 2.668, 16.802], [-3.843, -1.327, 18.252], [-3.843, 1.341, 18.254], [-1.535, 0.009, 18.254], [-1.533, 2.677, 19.701], [0.004, 5.338, 20.155]]}}], "notes_on_the_results": {"notes": ["the search could add or remove atoms at the chemical potentials given, as if from a reservoir, and the interface energy includes what that gained; had the two crystals been their only source, with pure elements left over, the same cells would give 0.66 J/m², or less if those elements reacted in turn"]}, "run_times": ["structure search with the learned potential PET-MAD, 2 runs (69 to 177 atoms): 410 to 1,062 s each on 16 vCPUs (AMD EPYC).", "r²SCAN relaxation in our DFT code (69 atoms): 119 s on 16 vCPUs (AMD EPYC).", "r²SCAN single point in our DFT code (69 atoms): 472 s on 16 vCPUs (Intel Xeon)."]}